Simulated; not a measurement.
{"formula": "RbHoS2", "space_group": "R-3m", "property": "band gap under pressure", "method": {"name": "r²SCAN+rVV10, from cells of slightly less and more volume with the shape and atoms relaxed, at 0 K", "program": "our DFT code", "known_error": "In our tests of r²SCAN on nine mostly stiff crystals without moments, the gap's dE/d ln V was on average 1.0 eV from the measured one and its dE/dP 7 meV per GPa, though a soft crystal's error per GPa can be many times that; none of those tests used our PAW files with 4f in the core."}, "notes": ["With 4f held in the core, the band edges are those of the other electrons, and the real crystal may have a 4f level between them.", "The remaining notes are on the crystal's structure and ground state.", "Ho is calculated as trivalent, with its 4f electrons held in the core, so their moment and levels are left out. Its PAW file is pslibrary's, regenerated with an added f projector that was set by agreement with VASP.", "The gap in r²SCAN+rVV10 is usually too narrow, but the 4f levels that are left out, above all Pr's and Tb's, can really lie inside a wide gap, and make the real one narrower still."], "caution": "Some of these results are doubtful; see the notes after them.", "values": {"gap_slope_with_pressure_meV_per_GPa": -45.6, "gap_slope_with_log_volume_eV": 2.29, "least_direct_gap_slope_with_log_volume_eV": null, "hydrostatic_bulk_modulus_GPa": 50.2}, "structure": {"cell": {"a": 4.016, "c": 22.819}, "sites": [["Rb", "3a", 0, 0, 0], ["Ho", "3b", 0, 0, 0.5], ["S", "6c", 0, 0, 0.231]], "relaxed_in": "r²SCAN+rVV10", "starting_structure": "a measured one from the Crystallography Open Database"}, "ground_state": {"method": "r²SCAN+rVV10", "program": "our DFT code", "energy_above_hull_meV_per_atom": 0, "band_gap_eV": 2.61, "magnetic_order_without_4f_moments": "none"}, "notes_on_the_results": {"notes": ["With 2% less and more volume (steps of 0.02 in ln V), and the shape and atoms relaxed, the pressure changes by +1.05 and −0.96 GPa, which is a bulk modulus of 50.2 GPa. Each 1% of volume changes a by 0.32% and c by 0.35%.", "The r²SCAN+rVV10 gap changes by −47 meV when squeezed and by +45 meV when stretched, so dE/d ln V is 2.29 eV and dE/dP is −45.6 meV per GPa.", "The least direct gap changes by −50 meV when squeezed and by +39 meV when stretched. Those make no single slope. The squeezed side alone gives a dE/d ln V of 2.48 eV and the stretched side 1.93, and neither counts as a result."]}, "run_times": {"this_property": ["Our DFT code, r²SCAN+rVV10 relaxation in a fixed cell, 5 runs (4 atoms, 400 k-points): from 9 s (1 step) to 14 s (3 steps) on 4 vCPUs (AMD EPYC), summing to 57 s.", "Our DFT code, r²SCAN+rVV10 single point with band energies, 3 runs (4 atoms, 100 k-points): from 7 s (bands at 39 k-points) to 8 s (bands at 46 k-points) on 4 vCPUs (AMD EPYC), summing to 22 s.", "Together these used 5.3 vCPU-minutes."]}}